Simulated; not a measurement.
{"formula": "ScNbRh2", "space_group": "P4/mmm", "property": "electric field gradients and quadrupole couplings", "method": {"name": "r²SCAN", "program": "dft", "known_error": "In our tests on 74 crystals, 83 quadrupole couplings of various elements lay typically 10% from the measured ones, and within 25% four times in five, though small ones can be far off."}, "notes": ["The gradients are for atoms at rest. Vzz is the tensor's principal value of largest size. A coupling is the size of eQVzz/h, for the isotope's tabulated quadrupole moment Q (Stone, IAEA, INDC(NDS)-0833, 2021)."], "caution": "Some of these results are doubtful; see the notes after them.", "values": {"sites": {"Sc": {"Vzz_1e21_V_per_m2": -1.22, "asymmetry": 0.0, "isotope": "45Sc", "quadrupole_coupling_size_MHz": 6.5, "highest_NQR_line_MHz": 1.39}, "Nb": {"Vzz_1e21_V_per_m2": -1.05, "asymmetry": 0.0, "Vzz_axis": "along c", "isotope": "93Nb", "quadrupole_coupling_size_MHz": 8.16, "highest_NQR_line_MHz": 1.36}, "Rh": {"Vzz_1e21_V_per_m2": 4.64, "asymmetry": 0.0}}}, "structure": {"cell": {"a": 3.018, "c": 7.058}, "sites": [["Sc", "1a", 0, 0, 0], ["Nb", "1b", 0, 0, 0.5], ["Rh", "2h", 0.5, 0.5, 0.2468]], "relaxed_in": "r²SCAN", "starting_structure": "a calculated one from the Alexandria database"}, "ground_state": {"method": "r²SCAN", "program": "dft", "energy_above_hull_meV_per_atom": 82, "magnetic_order": "none"}, "notes_on_the_results": {"notes": ["By Löwdin's projections, Nb's d orbitals hold 4.17 electrons, and dxy + dx²−y² − (dxz + dyz)/2 − dz² is +0.12, with z along the axis of Vzz. These counts move charge from anions to cations, so they compare only between sites with like neighbours, and to about 0.03 electron. A positive imbalance makes Vzz more positive, but uneven p orbitals, which aren't counted, often outweigh it.", "At Sc and Rh, a coarser mesh of k-points may change the gradient by up to a quarter, or by 0.04 × 10²¹ V/m² where it is small."]}, "run_times": {"this_property": ["r²SCAN single point with electric field gradients (4 atoms, 14,872 k-points): 13 s on 16 vCPUs (AMD EPYC).", "r²SCAN single point with electric field gradients (4 atoms, 5,776 k-points): 18 s on 4 vCPUs (AMD EPYC).", "r²SCAN single point (4 atoms, 3,388 k-points): 26 s on 4 vCPUs (AMD EPYC).", "Together these used 6.4 vCPU-minutes."]}}